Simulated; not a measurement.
{"formula": "Si", "space_group": "Ia-3", "property": "surface energy and work function", "of": {"face": "(1 1 0)", "termination": "half a plane of Si, with Si at 0.95 Å beneath it as cut"}, "method": {"name": "r²SCAN on a slab", "program": "dft"}, "notes": ["The cut leaves half of one plane on each side, and a face that ends in a whole plane can have very different values.", "The cut breaks 12.8 Si–Si (2.32 to 2.39 Å) bonds per nm², for the two new faces together.", "The slab is bare and stoichiometric. A learned potential (PET-OMat) chose its cut and starting positions, from which r²SCAN relaxed it."], "caution": "Some of these results are doubtful; see the notes after them.", "values": {"surface_energy_J_per_m2": null, "work_function_eV": null}, "structure": {"cell": {"a": 6.647}, "sites": [["Si", "16c", 0.1007, 0.1007, 0.1007]], "relaxed_in": "r²SCAN", "starting_structure": "a calculated one from the Materials Project", "slab": {"atoms": 24, "thickness_A": 14.1, "surface_cell": {"a": 5.76, "b": 5.76, "gamma": 109.5}}}, "ground_state": {"method": "r²SCAN", "program": "dft", "energy_above_hull_meV_per_atom": 186, "magnetic_order": "none"}, "notes_on_the_results": {"notes": ["More than 3.5 Å below the face, neighbouring atoms move 0.9 Å against each other as the slab relaxes, so it may no longer be a piece of this crystal. So its figures are unreliable, and none is given as a value.", "The remaining notes are on the crystal's structure and ground state.", "Another structure of this formula, a measured one (COD 4104917) in space group Fd-3m, lies 186 meV per atom below the crystal.", "The ground state's bands, in r²SCAN, touch or overlap only slightly, and that functional can close a real gap."], "on_the_method": {"known_error": "None applies, since it gives no value."}}, "run_times": {"this_property": ["The learned potential PET-OMat, first guess at the structure, which DFT may not use (8 atoms): 8 s on 4 vCPUs (AMD EPYC).", "The learned potential PET-OMat, screening and relaxations of candidate slabs, 3 runs (at most 112 atoms): from 61 s (1 face) to 3.4 min (8 faces) on 16 vCPUs, summing to 5.8 min.", "r²SCAN relaxation in a fixed cell, 5 runs (cell with vacuum): from 21 s (24 atoms, 49 k-points, 6 steps) to 32 s (24 atoms, 49 k-points, 12 steps) on 16 vCPUs (AMD EPYC), summing to 2.2 min.", "r²SCAN single point, 5 runs (cell with vacuum): from 16 s (24 atoms, 100 k-points) to 30 s (32 atoms, 60 k-points) on 16 vCPUs (AMD EPYC), summing to 2.0 min.", "r²SCAN single point, 3 runs (8 atoms): from 33 s (1,400 k-points) to 40 s (1,440 k-points) on 4 vCPUs (AMD EPYC), summing to 1.8 min.", "r²SCAN single point with band energies (32 atoms, 60 k-points, bands at 22 k-points, cell with vacuum): 48 s on 16 vCPUs (AMD EPYC).", "Together these used 3.0 vCPU-hours.", "These runs were for 5 cuts of its faces together."]}}